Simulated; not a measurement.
{"formula": "SrCa3Pd", "space_group": "Pm", "property": "Bader charges", "method": {"name": "r²SCAN, with Bader's analysis of an all-electron density by linearised augmented plane waves (LAPW), on the structure that was relaxed by PAW", "program": "The DFT code, after a first analysis in the DFT code", "known_error": "LAPW is used since a first analysis by PAW showed a very flat density between the atoms. There a small change of the density can create, remove or multiply the electrons outside the atoms, and the DFT code warns that even a small error or strain can change an atom's charge by over 1 e. We give no figure for LAPW's own error, and these values are for one functional, one volume and one k-mesh, and for its default basis. A larger basis can still change or remove a faint maximum."}, "notes": ["Sites are numbered by element in the order of the structure's list, and are given only where an element's atoms differ by 0.05 e or more.", "A Bader charge is not an oxidation state: in a salt it's usually smaller, and in an alloy it also counts how the atoms share the space.", "Our own script averages the atoms' charges, and gives any maximum of the density on a bond between two like atoms of a non-metal or metalloid to those atoms.", "Electrons between the atoms, as in an electride, count as an atom's unless the density has a maximum there."], "values": {"mean_charges_e": {"Sr": 1.0, "Ca": 0.64, "Pd": -2.64}, "charges_of_unlike_sites_e": {"Sr1": 1.06, "Sr2": 0.94, "Ca1": 0.24, "Ca2": 1.12, "Ca3": -0.4, "Ca4": 0.76, "Ca5": 1.14, "Ca6": 0.97, "Pd1": -2.78, "Pd2": -2.5}, "mean_basin_volumes_Å3": {"Sr": 28.3, "Ca": 31.8, "Pd": 54.1}, "electrons_outside_the_atoms_per_formula_unit": 0.27}, "structure": {"cell": {"a": 9.585, "b": 4.014, "c": 9.759, "beta": 102.75}, "sites": [["Sr", "1a", 0, 0, 0], ["Sr", "1a", 0.1397, 0, 0.3947], ["Ca", "1a", 0.322, 0, 0.796], ["Ca", "1a", 0.7309, 0, 0.2949], ["Ca", "1b", 0.3692, 0.5, 0.1514], ["Ca", "1b", 0.5297, 0.5, 0.5569], ["Ca", "1b", 0.6681, 0.5, 0.9414], ["Ca", "1b", 0.9166, 0.5, 0.644], ["Pd", "1a", 0.7212, 0, 0.7316], ["Pd", "1b", 0.9174, 0.5, 0.2126]], "relaxed_in": "r²SCAN", "starting_structure": "a calculated one from the Alexandria database"}, "ground_state": {"method": "r²SCAN", "program": "dft", "energy_above_hull_meV_per_atom": 49, "magnetic_order": null}, "notes_on_the_results": {"notes": ["The density has maxima away from the nuclei, whose 0.27 electrons per formula unit belong to no atom.", "Those maxima are faint: on the way to a nearby nucleus the density falls by at most 0.14%. The charges of a formula unit's atoms add up to the electrons outside the atoms, and so depend on them too.", "Without the faint maxima, the charge of one of Ca's sites would be about 0.25 e lower, by a rough estimate that shares each maximum equally among its nearest atoms.", "No other run in this record confirms LAPW's figures.", "The basins leave out 3% of the cell, where the density is under 0.001 electrons per bohr³ or belongs to no atom."]}, "run_times": {"this_property": ["r²SCAN single point with Bader charges (10 atoms, 240 k-points): 18 s on 16 vCPUs (Intel Xeon).", "r²SCAN all-electron LAPW single point with Bader charges (10 atoms, 240 k-points): 6.3 min on 4 vCPUs (Intel Xeon).", "Together these used 30 vCPU-minutes."]}}